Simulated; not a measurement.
{"formula": "Gd2Ni3Si5", "space_group": "Ibam", "property": "relaxed structure and formation energy", "method": {"name": "r²SCAN", "program": "dft", "known_error": "On alloys and other crystals with few anions or none in our tests, it missed measured formation enthalpies by 0.05 eV per atom and volumes by 1.5% on average. Its competing phases and elements may have used one too. Put on one zero, their energies agreed within 0.13 meV per atom in nine of ten, but about one magnetic run in fifty ended in another state."}, "notes": ["A learned potential took the relaxation's first steps, and DFT finished it. No distortion of lower symmetry was looked for, except any that an order of spins or orbitals brings, so the crystal may be unstable against one.", "The hull is built from a list of measured and predicted phases of these elements, in the same method. Most of those were relaxed by a learned potential and then loosely by DFT, which in a few left the potential's cell as it was.", "In our tests the cohesive energies of 22 transition metals missed by 0.4 eV per atom on average, and a compound carries its elements' errors in proportion.", "The states at the Fermi level are averaged over about 0.1 eV.", "A label such as Ni1 counts that element's sites, in the structure's order.", "The formation energy is relative to ferromagnetic hcp Gd, ferromagnetic fcc Ni and diamond Si.", "Our list of phases has no other structure of this formula, so none was compared.", "r²SCAN can choose the wrong magnetic order in a metal."], "caution": "Some of these results are doubtful; see the notes after them.", "values": {"formation_energy_eV_per_atom": -0.789, "energy_above_hull_meV_per_atom": 0, "cohesive_energy_eV_per_atom": 5.32, "band_gap_eV": 0.0, "states_at_fermi_level_per_eV_per_atom": 0.25, "unenhanced_sommerfeld_coefficient_mJ_per_K2_per_mol_of_atoms": 0.58, "density_g_per_cm3": 6.96, "volume_Å3_per_atom": 15.05, "magnetic_order": "antiferromagnetic", "kind_of_order_is_decided_in_this_method": false, "net_moment_μB_per_formula_unit": 0.0, "dimensions_of_bonding": 3, "is_polar": false, "nearest_neighbours_Å": {"Ni–Si": 2.29, "Gd–Si": 2.87}, "neighbours": {"Gd": "10 Si at 2.87 to 3.11 Å and 6 Ni at 2.99 to 3.23 Å", "Ni1": "6 Si (4 at 2.34 and 2 at 2.63 Å), 2 Ni at 2.83 Å and 4 Gd at 3.23 Å", "Ni2": "5 Si (1 at 2.29, 2 at 2.30 and 2 at 2.31 Å) and 4 Gd (1 at 2.99, 2 at 3.07 and 1 at 3.17 Å)", "Si1": "4 Ni at 2.31 Å, 4 Si (2 at 2.83 and 2 at 2.94 Å) and 4 Gd at 3.04 Å", "Si2": "3 Ni (2 at 2.30 and 1 at 2.63 Å), 2 Si at 2.46 Å and 4 Gd (2 at 3.06 and 2 at 3.11 Å) [3 more Si at 2.83 to 2.94 Å]", "Si3": "3 Ni (1 at 2.29 and 2 at 2.34 Å), 2 Si at 2.46 Å and 4 Gd (1 at 2.87, 1 at 3.03 and 2 at 3.04 Å)"}, "shortest_distances_of_other_pairs_Å": {"Gd–Gd": 3.89}, "lowest_mixture_of_other_formulas": [{"formula": "GdNiSi2", "space_group": "Cmcm", "share_of_atoms": 0.8, "formation_energy_eV_per_atom": -0.849, "structure_is_from": "the Materials Project"}, {"formula": "NiSi", "space_group": "Pnma", "share_of_atoms": 0.2, "formation_energy_eV_per_atom": -0.475, "structure_is_from": "the Materials Project"}], "energy_above_that_mixture_meV_per_atom": -15}, "structure": {"cell": {"a": 9.556, "b": 11.134, "c": 5.658}, "sites": [["Gd", "8j", 0.2373, 0.3693, 0], ["Ni", "4a", 0, 0, 0.25], ["Ni", "8j", 0.1126, 0.6332, 0], ["Si", "4b", 0.5, 0, 0.25], ["Si", "8g", 0, 0.236, 0.25], ["Si", "8j", 0.1496, 0.1081, 0]], "relaxed_in": "r²SCAN", "before_relaxation": {"source": "a calculated one from the Open Quantum Materials Database", "space_group": "Ibam", "cell": {"a": 9.576, "b": 11.203, "c": 5.667}, "sites": [["Gd", "8j", 0.2371, 0.3688, 0], ["Ni", "4a", 0, 0, 0.25], ["Ni", "8j", 0.1116, 0.634, 0], ["Si", "4b", 0.5, 0, 0.25], ["Si", "8g", 0, 0.2336, 0.25], ["Si", "8j", 0.1515, 0.1074, 0]]}}, "notes_on_the_results": {"notes": ["The relaxed crystal is itself among the listed phases, one built by analogy with a form of Tb₂Ni₃Si₅.", "The magnetic order is undecided, since the lowest states are too close to rank with confidence.", "It has no gap, as the valence and conduction bands overlap, by at least 0.62 eV."]}, "run_times": {"relaxation_and_ground_state": ["The learned potential PET-OMat, first guess at the structure, which DFT may not use (20 atoms): 11 s on 4 vCPUs (Intel Xeon).", "r²SCAN single point (20 atoms, 32 k-points, spin-polarised): 29 s on 4 vCPUs (AMD EPYC).", "r²SCAN single point, 14 runs (spin-polarised): from 15 s (20 atoms, 144 k-points, light settings) to 1.7 min (40 atoms, 96 k-points, light settings) on 16 vCPUs, summing to 9.6 min.", "r²SCAN relaxation, 2 runs (spin-polarised): 30 s (20 atoms, 144 k-points, 5 steps) and 2.6 min (40 atoms, 180 k-points, 4 steps) on 16 vCPUs (AMD EPYC).", "r²SCAN single point with band energies, 3 runs (40 atoms, 180 k-points, spin-polarised): from 1.9 min (bands at 33 k-points) to 4.1 min (bands at 102 k-points) on 16 vCPUs (AMD EPYC), summing to 8.1 min.", "Together these used 5.6 vCPU-hours."]}}